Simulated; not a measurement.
{"series": "A free film of polar orthorhombic (Pca2₁) Hf0.5Zr0.5O2 with (100) faces, with its lattice free, bare", "what_changes": "the thickness", "about": "These values are gathered from the members' own records, and the series may have further members that aren't given here. A pair of members is compared in the methods that have both. The methods disagree on it if two put it in opposite orders, each by more than any stated margin, and it's otherwise too close to tell if one is within that margin. Signs are counted likewise. A percentage is null where the mean size is within the margin. Agreement between methods doesn't show that they're right.", "quantities": [{"quantity": "the film's energy over the compound's usual crystal, in meV per cation", "methods_and_checks": ["Single points, in VASP unless another code is named, on r²SCAN+rVV10 structures that the learned potential PET-MAD searched, at 0 K with static nuclei. One-shot HSE06 is HSE06's energy and levels on r²SCAN+rVV10's orbitals, without self-consistency. r²SCAN+rVV10's bare surface energies, as means over Wulff shapes, against 17 measured on oxides, nearly all by calorimetry on powders: 28% off on average (our mark is 25%), and 7 are too large in size; the changes between them are 79% off (mark 50%), and 37 of 49 go the right way. This missed our marks. The measurements disagree too: monoclinic ZrO2 has 3.45 J/m² by its heat of solution (Radha et al., 2009), and 1.93 by that of adsorbing water (Drazin and Castro, 2015). r²SCAN+rVV10's shifts of the outer atoms, against 18 from diffraction on TiO2, Al2O3, MgO and ZnO: 64% off on average (our mark is 40%), and 12 are too large in size; 16 of 18 have the right sign. This missed our marks. A search with twice the effort, from another seed, found a lower form, by over 0.02 J/m², in 0 of 40 bare films that keep their phase. The largest gain was 0.00 J/m², or 0% of their mean surface energy. The records give the forms so found, but a film with no such start may have missed as much."], "members": [{"member": "2 layers", "note": "It has left its phase, as it was cut. DFT relaxed no start in that phase.", "r²SCAN+rVV10": 888.0, "r²SCAN": 713.0, "PBEsol": 668.0, "LDA": 857.4, "one-shot HSE06": 593.5, "HSE06": 594.6}, {"member": "4 layers", "note": "It has left its phase, as it was cut.", "r²SCAN+rVV10": 546.3, "r²SCAN": 451.7, "PBEsol": 424.7, "LDA": 523.5, "one-shot HSE06": 392.3, "HSE06": 392.1}, {"member": "6 layers", "note": "It has left its phase, as it was cut.", "r²SCAN+rVV10": 399.9, "r²SCAN": 335.7, "PBEsol": 314.6, "LDA": 382.3, "one-shot HSE06": 295.3, "HSE06": 294.9}, {"member": "8 layers", "note": "It has left its phase, as it was cut. The levels' k-mesh misses the film's lowest empty level, so its electron affinity and gap aren't given.", "r²SCAN+rVV10": 342.7, "r²SCAN": 305.8, "PBEsol": 289.4, "LDA": 325.9, "one-shot HSE06": 288.2, "HSE06": 287.7}], "agreement": {"margin": 8.0, "all methods": {"on_each_member's_sign": {"agree": 4, "disagree": 0}, "on_each_pair's_order": {"agree": 5, "disagree": 0, "too_close_to_tell": 1}}, "r²SCAN against r²SCAN+rVV10": {"on_each_member's_sign": {"agree": 4, "disagree": 0}, "on_each_pair's_order": {"agree": 6, "disagree": 0}, "mean_difference": -92.7, "mean_absolute_difference_as_percent_of_the_mean_size": 17.0, "mean_absolute_difference_in_changes_between_members_as_percent_of_their_mean_size": 25.0}, "PBEsol against r²SCAN+rVV10": {"on_each_member's_sign": {"agree": 4, "disagree": 0}, "on_each_pair's_order": {"agree": 6, "disagree": 0}, "mean_difference": -120.0, "mean_absolute_difference_as_percent_of_the_mean_size": 22.1, "mean_absolute_difference_in_changes_between_members_as_percent_of_their_mean_size": 30.1}, "LDA against r²SCAN+rVV10": {"on_each_member's_sign": {"agree": 4, "disagree": 0}, "on_each_pair's_order": {"agree": 6, "disagree": 0}, "mean_difference": -21.9, "mean_absolute_difference_as_percent_of_the_mean_size": 4.0, "mean_absolute_difference_in_changes_between_members_as_percent_of_their_mean_size": 2.6}, "one-shot HSE06 against r²SCAN+rVV10": {"on_each_member's_sign": {"agree": 4, "disagree": 0}, "on_each_pair's_order": {"agree": 5, "disagree": 0, "too_close_to_tell": 1}, "mean_difference": -152.0, "mean_absolute_difference_as_percent_of_the_mean_size": 27.9, "mean_absolute_difference_in_changes_between_members_as_percent_of_their_mean_size": 43.2}, "HSE06 against r²SCAN+rVV10": {"on_each_member's_sign": {"agree": 4, "disagree": 0}, "on_each_pair's_order": {"agree": 5, "disagree": 0, "too_close_to_tell": 1}, "mean_difference": -152.0, "mean_absolute_difference_as_percent_of_the_mean_size": 27.9, "mean_absolute_difference_in_changes_between_members_as_percent_of_their_mean_size": 42.9}}}, {"quantity": "the film's gap, in eV", "methods_and_checks": ["Single points, in VASP unless another code is named, on r²SCAN+rVV10 structures that the learned potential PET-MAD searched, at 0 K with static nuclei. One-shot HSE06 is HSE06's energy and levels on r²SCAN+rVV10's orbitals, without self-consistency. The crystals' ionisation energies in HSE06, one-shot or self-consistent, against 9 from photoemission on oxides and GaN: 7% off on average (our mark is 10%), and 3 are too large in size; the changes between them are 71% off (mark 50%), and 24 of 27 go the right way. This missed our marks. A search with twice the effort, from another seed, found a lower form, by over 0.02 J/m², in 0 of 40 bare films that keep their phase. The largest gain was 0.00 J/m², or 0% of their mean surface energy. The records give the forms so found, but a film with no such start may have missed as much. One-shot gaps are wider than self-consistent ones by 10% in TiO2, 32% in CeO2, and within 5% of them in our other compounds that had both."], "members": [{"member": "2 layers", "note": "It has left its phase, as it was cut. DFT relaxed no start in that phase.", "r²SCAN+rVV10": 5.31, "one-shot HSE06": 6.58, "HSE06": 6.47}, {"member": "4 layers", "note": "It has left its phase, as it was cut.", "r²SCAN+rVV10": 4.92, "one-shot HSE06": 6.19, "HSE06": 6.07}, {"member": "6 layers", "note": "It has left its phase, as it was cut.", "r²SCAN+rVV10": 4.81, "one-shot HSE06": 6.09, "HSE06": 5.97}, {"member": "8 layers", "note": "It has left its phase, as it was cut. The levels' k-mesh misses the film's lowest empty level, so its electron affinity and gap aren't given."}], "agreement": {"margin": 0.05, "all methods": {"on_each_member's_sign": {"agree": 3, "disagree": 0}, "on_each_pair's_order": {"agree": 3, "disagree": 0}}, "one-shot HSE06 against r²SCAN+rVV10": {"on_each_member's_sign": {"agree": 3, "disagree": 0}, "on_each_pair's_order": {"agree": 3, "disagree": 0}, "mean_difference": 1.27, "mean_absolute_difference_as_percent_of_the_mean_size": 25.4, "mean_absolute_difference_in_changes_between_members_as_percent_of_their_mean_size": 2.0}, "HSE06 against r²SCAN+rVV10": {"on_each_member's_sign": {"agree": 3, "disagree": 0}, "on_each_pair's_order": {"agree": 3, "disagree": 0}, "mean_difference": 1.16, "mean_absolute_difference_as_percent_of_the_mean_size": 23.1, "mean_absolute_difference_in_changes_between_members_as_percent_of_their_mean_size": 2.0}}}, {"quantity": "the mean strain of the free lattice, in per cent", "methods_and_checks": ["Single points, in VASP unless another code is named, on r²SCAN+rVV10 structures that the learned potential PET-MAD searched, at 0 K with static nuclei. One-shot HSE06 is HSE06's energy and levels on r²SCAN+rVV10's orbitals, without self-consistency. It hasn't been checked against measurements. A search with twice the effort, from another seed, found a lower form, by over 0.02 J/m², in 0 of 40 bare films that keep their phase. The largest gain was 0.00 J/m², or 0% of their mean surface energy. The records give the forms so found, but a film with no such start may have missed as much."], "members": [{"member": "2 layers", "note": "It has left its phase, as it was cut. DFT relaxed no start in that phase.", "r²SCAN+rVV10": 0.73}, {"member": "4 layers", "note": "It has left its phase, as it was cut.", "r²SCAN+rVV10": 1.2}, {"member": "6 layers", "note": "It has left its phase, as it was cut.", "r²SCAN+rVV10": 1.45}, {"member": "8 layers", "note": "It has left its phase, as it was cut. The levels' k-mesh misses the film's lowest empty level, so its electron affinity and gap aren't given.", "r²SCAN+rVV10": 0.82}]}, {"quantity": "the vacuum's level beside the polarisation's negative face, over that beside its positive one, in eV", "methods_and_checks": ["Single points, in VASP unless another code is named, on r²SCAN+rVV10 structures that the learned potential PET-MAD searched, at 0 K with static nuclei. One-shot HSE06 is HSE06's energy and levels on r²SCAN+rVV10's orbitals, without self-consistency. It hasn't been checked against measurements. A search with twice the effort, from another seed, found a lower form, by over 0.02 J/m², in 0 of 40 bare films that keep their phase. The largest gain was 0.00 J/m², or 0% of their mean surface energy. The records give the forms so found, but a film with no such start may have missed as much."], "members": [{"member": "2 layers", "note": "It has left its phase, as it was cut. DFT relaxed no start in that phase.", "r²SCAN+rVV10": 0.0, "r²SCAN": 0.0, "PBEsol": 0.0, "LDA": 0.0}, {"member": "4 layers", "note": "It has left its phase, as it was cut.", "r²SCAN+rVV10": 0.0, "r²SCAN": 0.0, "PBEsol": 0.0, "LDA": 0.0}, {"member": "6 layers", "note": "It has left its phase, as it was cut.", "r²SCAN+rVV10": 0.0, "r²SCAN": 0.0, "PBEsol": 0.0, "LDA": 0.0}, {"member": "8 layers", "note": "It has left its phase, as it was cut. The levels' k-mesh misses the film's lowest empty level, so its electron affinity and gap aren't given.", "r²SCAN+rVV10": 0.0, "r²SCAN": 0.0, "PBEsol": 0.0, "LDA": 0.0}], "agreement": {"margin": 0.05, "all methods": {"on_each_member's_sign": {"agree": 0, "disagree": 0, "too_close_to_tell": 4}, "on_each_pair's_order": {"agree": 0, "disagree": 0, "too_close_to_tell": 6}}, "r²SCAN against r²SCAN+rVV10": {"on_each_member's_sign": {"agree": 0, "disagree": 0, "too_close_to_tell": 4}, "on_each_pair's_order": {"agree": 0, "disagree": 0, "too_close_to_tell": 6}, "mean_difference": 0.0, "mean_absolute_difference_as_percent_of_the_mean_size": null, "mean_absolute_difference_in_changes_between_members_as_percent_of_their_mean_size": null}, "PBEsol against r²SCAN+rVV10": {"on_each_member's_sign": {"agree": 0, "disagree": 0, "too_close_to_tell": 4}, "on_each_pair's_order": {"agree": 0, "disagree": 0, "too_close_to_tell": 6}, "mean_difference": 0.0, "mean_absolute_difference_as_percent_of_the_mean_size": null, "mean_absolute_difference_in_changes_between_members_as_percent_of_their_mean_size": null}, "LDA against r²SCAN+rVV10": {"on_each_member's_sign": {"agree": 0, "disagree": 0, "too_close_to_tell": 4}, "on_each_pair's_order": {"agree": 0, "disagree": 0, "too_close_to_tell": 6}, "mean_difference": 0.0, "mean_absolute_difference_as_percent_of_the_mean_size": null, "mean_absolute_difference_in_changes_between_members_as_percent_of_their_mean_size": null}}}]}